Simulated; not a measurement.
{"property": "migration barrier, by several methods", "host": "Al2O3", "host_structure": "corundum", "defect": "interstitial In", "charge": 3, "unpaired_electrons": 0, "definition": "The highest point of the lowest path that was found on which the guest can travel without end in at least one direction, counted from the defect's lowest form (a form is a relaxed local minimum), at a fixed charge and spin. As for diffusion in equilibrium, the path needn't pass through that form, though a guest that starts there has to get out of it first. The guest may take a host atom's site while that atom stays beside it (within 3.3 Å for the lowest form, unless the path has a lower one, and about 4.7 Å on the way, or 0.3 Å more in the larger cell). It leaves out the energy to form the defect, and any trapping at others. That path is r²SCAN's, for travel in all three dimensions. A rough first look in r²SCAN tried the charges +3 and +1. This one was taken as the lowest of those over part of the gap. It needn't be the stable one at a given Fermi level.", "in_every_method": "The structures are r²SCAN's, in fixed supercells on the host's r²SCAN lattice, and the other methods' values are at those. A method shares the doubts of those that it builds on. There is no zero-point, thermal or spin–orbit term, and the two functionals have no added dispersion term. The values are for supercells with no spin polarisation, and a state with opposite moments on two parts of the defect can be lower. A charged cell has a uniform background, and no correction, which would nearly cancel in a barrier.", "check_against_measurements": "The only measured barriers of interstitials in oxides were of H, Li and He in TiO₂, SnO₂ and In₂O₃. The methods agreed far better with each other than with those. The search can miss a lower form or path, which no later method would mend, and a measured barrier can include trapping or be along a harder direction.", "methods": [{"method": "r²SCAN", "program": "dft", "how": "Plane-wave PAW DFT, on the host's r²SCAN lattice, with the supercell fixed and all atoms free. Forms were relaxed from many starts and joined by climbing-image elastic bands, in r²SCAN at 420 eV, in 80 sites with one mean-value k-point. The search then went on from its low forms and hops in 270 sites with the Γ point. In all it took 150 relaxations and 115 bands in r²SCAN. r²SCAN's barrier is from single points on the deciding structures, at 520 eV with one mean-value k-point. Those runs were made earlier, and aren't among the times below.", "known_error": "It missed 5 measured barriers in oxides by 0.42 eV on average (at worst 1.16 too low).", "barrier_eV": 3.34}, {"method": "HSE06", "program": "dft", "how": "r²SCAN's value, plus the change from r²SCAN to HSE06 in self-consistent single points, in 80 sites at 520 eV with one mean-value k-point.", "known_error": "It missed 5 measured barriers in oxides by 0.44 eV on average (at worst 1.17 too low).", "doubts": ["Some of these results are doubtful; see the notes after them."], "barrier_eV": 3.28, "notes_on_the_results": {"doubts": ["r²SCAN's value in the smaller cell, where this and the later corrections are taken, differs from the larger cell's by 0.22 eV."]}}, {"method": "RPA+ on r²SCAN's orbitals", "program": "dft", "how": "r²SCAN's value, plus the change from r²SCAN to exact exchange with random-phase correlation and a local short-range correction, evaluated once on r²SCAN's orbitals. That is for the whole cell of 80 sites at 500 eV, without the cores' correlation, at the one k-point (½, ½, 0).", "known_error": "It missed 5 measured barriers in oxides by 0.47 eV on average (at worst 1.16 too low). Another k-point moved its change by up to 0.24 eV in a test with a small gap, and by 0.03 or less in four others.", "barrier_eV": 3.49, "each_run_with_its_scf": ["16.1 minutes on 32 vCPUs, with 14 GiB", "15.0 minutes on 32 vCPUs, with 14 GiB"]}, {"method": "RPA+ on HSE06's orbitals", "program": "dft", "how": "HSE06's value, plus the change from HSE06 to exact exchange with random-phase correlation and a local short-range correction, evaluated once on HSE06's orbitals. That is for the whole cell of 80 sites at 500 eV, without the cores' correlation, at the one k-point (½, ½, 0).", "known_error": "It missed 5 measured barriers in oxides by 0.47 eV on average (at worst 1.16 too low). Other k-points moved its change by up to 0.05 eV in five hops in Si and Ge.", "barrier_eV": 3.47, "each_run_with_its_scf": ["15.3 minutes on 32 vCPUs, with 20 GiB", "18.2 minutes on 32 vCPUs, with 20 GiB"]}, {"method": "CCSD(T) embedded in RPA+", "program": "dft", "how": "The value in RPA+ on HSE06's orbitals, plus the change when coupled cluster with singles, doubles and perturbative triples replaces it for a region around the defect, in the same cell and at the same k-point. It keeps about 8 to 11 virtual natural orbitals for each occupied one, with an MP2 correction for more. The rest of the crystal stays in RPA+.", "known_error": "It missed 5 measured barriers in oxides by 0.46 eV on average (at worst 1.13 too low). A larger region or more virtual orbitals moved it by up to 0.03 eV in five simple closed-shell hops.", "why_null": "It wasn't run, since a region of whole shells, with all the nearest neighbours of the atoms that change, would have over about 48 occupied orbitals, the limit that was set for these machines' memory.", "barrier_eV": null}], "structures": {"about": "r²SCAN's places in the smaller cell, in Å, of the atoms near the change, at the minimum and then at the saddle, where like atoms are paired by nearness. The saddle needn't lie beside the minimum, so the arrows needn't show a single hop, and an atom's periodic image may be nearer to the guest than the place that is shown.", "unit_cell_ang": [[4.759, 0.0, 0.0], [-2.379, 4.121, 0.0], [0.0, 0.0, 12.995]], "supercell_ang": [[4.759, 8.242, 0.0], [-4.759, 8.242, 0.0], [0.0, -5.495, 8.663]], "atoms": ["In 0.00 0.00 0.00 → -0.02 -1.28 0.43", "Al -0.02 2.87 -1.89 → 0.04 0.24 -1.68", "Al -0.02 2.89 0.43 → 0.02 2.98 -1.23", "Al 0.00 -2.72 0.70 → -0.08 -2.80 2.55", "O 0.70 4.23 -0.64 → 0.80 4.41 -0.58", "O -0.73 4.15 -2.91 → -0.75 4.09 -2.67", "O 0.85 -1.64 -0.69 → 0.89 -1.25 -1.18", "O -0.73 -1.23 1.59 → -0.93 -1.32 2.05", "O 0.86 1.72 -0.70 → 0.91 1.48 -0.72", "O -0.97 -4.06 1.52 → -0.95 -4.04 1.59", "O -1.53 2.80 -0.63 → -1.65 2.70 -0.62", "O -0.79 1.57 -2.88 → -0.73 1.45 -2.77", "O 0.69 -4.16 3.65 → 0.69 -4.02 3.64", "O 1.46 2.82 -2.92 → 1.46 2.90 -2.71", "O -0.82 4.16 1.51 → -0.99 4.22 1.53", "O -1.86 0.26 -0.69 → -1.54 0.13 -0.71", "O 1.67 -2.79 1.52 → 1.50 -2.69 1.58", "O 1.50 2.91 1.51 → 1.59 2.92 1.50", "O -0.76 1.56 1.52 → -0.81 1.35 1.66", "O 1.59 0.00 -2.75 → 1.52 0.16 -2.95", "O -1.68 -2.54 3.66 → -1.55 -2.73 3.82", "O 0.69 -3.98 -0.63 → 0.77 -3.92 -0.79", "O -1.45 -2.61 -0.64 → -1.43 -2.55 -0.72", "O -0.93 -1.27 -2.78 → -0.85 -1.18 -2.87", "O 0.95 -1.28 3.64 → 0.82 -1.38 3.74", "O 1.50 0.15 1.58 → 1.40 -0.01 1.59", "Al -0.03 2.84 2.74 → -0.05 2.82 2.35", "Al -0.02 0.08 -3.67 → -0.04 0.07 -4.03", "Al -0.01 -2.65 4.33 → 0.01 -2.64 4.90", "Al 2.30 -3.98 0.16 → 2.26 -4.01 0.17", "Al -2.33 -3.97 0.17 → -2.25 -3.95 0.19", "Al 0.01 -2.69 -2.01 → 0.05 -2.74 -2.03", "Al -0.03 5.60 -1.99 → 0.04 5.60 -1.95", "Al 2.38 1.50 -1.99 → 2.45 1.55 -1.97", "Al -2.40 -4.01 2.86 → -2.49 -4.11 2.84", "Al -0.01 -5.41 2.37 → -0.05 -5.54 2.10", "Al -0.01 5.68 0.69 → -0.01 5.57 0.71", "Al -2.45 1.44 -2.02 → -2.47 1.50 -1.98", "Al 2.34 -4.03 2.86 → 2.43 -4.06 2.85", "Al 0.01 0.07 2.85 → -0.09 0.18 2.90", "Al 2.46 1.46 0.73 → 2.22 1.38 0.68", "Al -2.50 1.46 0.70 → -2.30 1.45 0.70", "Al -2.43 -1.30 -1.51 → -2.45 -1.28 -1.54", "Al 2.39 -1.27 2.36 → 2.42 -1.28 2.41", "Al 2.41 -1.31 -1.51 → 2.59 -1.33 -1.56", "Al -2.40 -1.28 2.35 → -2.62 -1.24 2.42", "O -1.44 5.56 -0.64 → -1.46 5.57 -0.61", "O 3.04 0.23 -0.63 → 3.08 0.21 -0.70", "O 1.66 -5.27 1.51 → 1.61 -5.26 1.48", "O 3.08 2.74 -0.62 → 3.13 2.76 -0.63", "O -3.13 -2.79 1.50 → -3.11 -2.77 1.57", "O -1.50 -5.42 3.66 → -1.50 -5.47 3.58", "Al -2.41 4.21 -3.69 → -2.37 4.23 -3.62", "Al 2.38 4.23 -3.68 → 2.38 4.21 -3.64"]}, "run_times": ["r²SCAN single point, in the DFT code, 2 runs (81 atoms): 8 s each on 16 vCPUs (AMD EPYC).", "HSE06 single point, in the DFT code, 2 runs (81 atoms): 26 to 27 s each on 16 vCPUs (AMD EPYC).", "RPA+ single point, in the DFT code, 4 runs (81 atoms): 904 to 1,096 s each on 32 vCPUs (Intel Xeon)."]}